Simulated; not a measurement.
{"formula": "FeIrSe4", "space_group": "P2_1/c", "property": "magnetocrystalline anisotropy and orbital moments", "method": {"name": "r²SCAN with spin–orbit coupling, in the projected form, by second variation, summed by tetrahedra, without the spins' canting", "program": "dft", "known_error": "On 20 ferromagnetic metals in our tests, given their measured structures and orders, it had the measured easy direction for 16 and the anisotropy constant within a factor of two for 10, but another order can reverse its sign. r²SCAN has no unique form for spins that can tilt. On 60 random magnets with small cells, in the DFT code but with smearing, older PAW data and coarser k-meshes, the spin–orbit part in its multicollinear form, which we trust less, differed from the projected form's by a median of 21%, and had the other sign for 6."}, "notes": ["In the calculated order, spins are opposed in all of the Fe–Fe pairs at 4.26 Å and in none at 6.01 Å. The real crystal's pattern can be another.", "With so heavy an element, second variation can be a third off a self-consistent result.", "The anisotropy is for 0 K, and includes the dipolar energy. We haven't tested the orbital moments against measurements.", "An element's sites are numbered as they come in the structure.", "The remaining notes are on the crystal's structure and ground state.", "Without a U, r²SCAN can turn an insulating sulfide or selenide with moments into a metal, as r²SCAN did GaV₄S₈ in our tests, though most such metals had no gap in HSE06 either.", "r²SCAN can give a metal moments that are too large, or that the real one lacks, and can choose the wrong order."], "values": {"anisotropy_constant_MJ_per_m3": 0.36, "anisotropy_energy_meV_per_magnetic_atom": 0.25, "easy_axis": "[−0.29 0 1]", "hard_axis": "[1 0 0.29]", "direction_is_clear_of_the_k_point_error": true, "orbital_moments_μB": {"spins along [−0.29 0 1]": {"Fe": 0.082, "Se2": 0.003}, "spins along b": {"Fe": 0.067, "Se2": 0.001}}}, "structure": {"cell": {"a": 6.089, "b": 6.014, "c": 6.042, "beta": 89.16}, "sites": [["Fe", "2a", 0, 0, 0], ["Ir", "2d", 0.5, 0, 0.5], ["Se", "4e", 0.1218, 0.1201, 0.6189], ["Se", "4e", 0.3774, 0.6227, 0.6255]], "relaxed_in": "r²SCAN", "starting_structure": "a calculated one from the Alexandria database"}, "ground_state": {"method": "r²SCAN", "program": "dft", "energy_above_hull_meV_per_atom": 69, "magnetic_order": "antiferromagnetic"}, "notes_on_the_results": {"notes": ["Spin–orbit coupling is added to the collinear state by second variation. In r²SCAN the spin moments within atomic spheres are Fe ±2.96 μB.", "The easiest direction is [−0.29 0 1]. Spins along b cost 0.245 meV per magnetic atom more, and along [1 0 0.29], the hardest, 0.294. The barrier between the first two is K = 0.355 MJ/m³, to within about 0.013 from the k-points and how they are summed.", "In meV per magnetic atom, the energy along b less that along [−0.29 0 1] is made of +0.240 from spin–orbit coupling in second variation with smearing, +0.003 from removing the smearing and +0.002 from the dipolar fields between the atoms (without a sample's shape). Half the change in each element's spin–orbit energy is Fe +0.195, Ir −0.162, Se +0.200. That splits what two elements cause together equally between them, and would add up to the first part if second order were exact.", "Orbital moments are means over a site's atoms, projected on orthogonalised (Löwdin) atomic orbitals, in second variation, and positive where parallel to the atom's spin.", "The dipolar part is summed over the spin density of the run without spin–orbit coupling. It leaves out each atom's field on itself, taking an atom to be all the points that lie nearest to it.", "In its projected form, r²SCAN sees the spin density only along the direction that is being tested, so a tilt of the spins away from that direction has no exchange field. Symmetry lets the spins cant when they lie along some of these directions. The projected form leaves out the energy of that canting, which can exceed the whole anisotropy, and reverse its sign.", "The finest k-mesh has 1,536 points. The directions' energies are summed on it by tetrahedra, which have no smearing but converge more slowly with the k-mesh. The density, the spin and orbital moments and the elements' shares have a Gaussian smearing of 0.1 eV. The PAW data and the cutoff, of 627 eV, are the defaults of the DFT code."]}, "run_times": {"this_property": ["r²SCAN single point (12 atoms, 192 k-points, spin-polarised): 54 s on 16 vCPUs (Intel Xeon).", "NumPy and SciPy, dipolar sum over the spin density: 5 s on 16 vCPUs (Intel Xeon).", "r²SCAN single point with force-theorem magnetic anisotropy, continued from the converged state (12 atoms, 192 k-points, 1,536-point k-mesh for the non-self-consistent bands, spin-polarised): 7.4 min on 16 vCPUs (Intel Xeon).", "Together these used 2.2 vCPU-hours."]}}